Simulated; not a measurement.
{"formula": "Fr2HgF4", "space_group": "I4/mmm", "property": "spin–orbit splittings at the band edges", "method": {"name": "r²SCAN with spin–orbit coupling", "program": "dft", "known_error": "In our tests on 11 semiconductors with no atom heavier than tellurium, r²SCAN's split-off energies were typically 5% under the measured ones (in Carrier and Wei, arXiv:cond-mat/0403409), while its gaps are usually too narrow, and its spin splittings have had only one test against measurement (Sakano et al., arXiv:1205.3005)."}, "notes": ["The bands, and so the gap, were made self-consistent with spin–orbit coupling, with no atom moved.", "The crystal has an inversion, which with time reversal keeps every level twofold, so no band's spins are split.", "Coordinates of k are in the reciprocal axes of the conventional cell.", "The remaining notes are on the crystal's structure and ground state.", "Nearly all the compounds of Fr from which the hull is built are copies of like elements' compounds, so a missing competing phase is likelier than usual.", "The gap of a halide in r²SCAN is typically 25 to 35% too narrow, by our tests.", "With spin–orbit coupling a gap in r²SCAN is usually too narrow, so it needn't be nearer the real one than the gap without."], "values": {"r²SCAN_gap_without_the_coupling_eV": 2.52, "r²SCAN_gap_with_the_coupling_eV": 2.41, "valence_top_at": "zone-boundary point k = (0.5, 0.5, 0)", "conduction_bottom_at": "Γ", "valence_spin_splitting_meV": 0, "valence_spin_splitting_coefficient_α_eV_Å": 0, "conduction_spin_splitting_meV": 0, "conduction_spin_splitting_coefficient_α_eV_Å": 0}, "structure": {"cell": {"a": 4.682, "c": 14.849}, "sites": [["Fr", "4e", 0, 0, 0.3559], ["Hg", "2a", 0, 0, 0], ["F", "4c", 0, 0.5, 0], ["F", "4e", 0, 0, 0.1505]], "relaxed_in": "r²SCAN", "starting_structure": "a guess, made by putting other elements into another crystal's structure, with its cell estimated from like compounds, by learned potentials and a fit to DFT's volumes"}, "ground_state": {"method": "r²SCAN", "program": "dft", "energy_above_hull_meV_per_atom": 0, "magnetic_order": "none"}, "notes_on_the_results": {"notes": ["Without the coupling, neither edge is a threefold level that lies clear of the other bands, so no split-off energy is given."]}, "run_times": {"this_property": ["r²SCAN+SOC single point with band energies (7 atoms, 75 k-points, with a search for the band edges over many further k-points): 30 s on 16 vCPUs (AMD EPYC)."]}}